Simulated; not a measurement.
{"series": "Selective deposition: a molecule's loss from a layer of butanal on each surface, by heat", "what_changes": "the surface", "about": "These values are gathered from the members' own records, and the series may have further members that aren't given here. A pair of members is compared in the methods that have both. The methods disagree on it if two put it in opposite orders, each by more than any stated margin, and it's otherwise too close to tell if one is within that margin. Signs are counted likewise. A percentage is null where the mean size is within the margin. Agreement between methods doesn't show that they're right.", "quantities": [{"quantity": "the energy of the fastest reaction's top, from the reactants, in eV", "methods_and_checks": ["Each member is the first loss from one small, full layer, of a molecule from its better-held half (or of the nearest pairs, for a disulfide). A molecule's going back as it came is left out of the losses by heat. Which sorts were searched depends on what lies near those molecules, such as a proton of the face's, so a difference between members may be their packings' doing. A lower path, or another reaction altogether, may exist. Plane-wave PAW DFT on slabs in the DFT code. Learned potentials proposed the structures, r²SCAN+rVV10 converged them, and any other method is a single point on those. Energies have no zero-point terms. The fastest of the searched reactions is taken for each member, by transition-state theory at 250 °C and 10 Pa, so its sort can change along the series. No rate can exceed the gas's collisions with a site. A star marks what is bound to the surface, and an amorphous face is one small patch, whose sites may not be typical. A product can fall back until its by-product leaves, or until a further step uses it up, which is assumed to take a second. An H atom that splits off an arriving molecule on a metal is assumed not to return. This method's transition states missed our check against measurements: r²SCAN+rVV10 put 18 of 19, mostly of small molecules on silicon and metals, lower against the gas than experiments do, and was off by 0.38 eV on average (76% of their mean size, or 3.7 decades in a rate at 250 °C), and rev-vdW-DF2 by 0.30 eV (59%). A second check judged r²SCAN+rVV10's mean errors by pass marks that we fixed beforehand. Its measurements are mostly of small molecules, and its desorptions mostly of weakly bound ones, near 200 K. The 55 free-energy barriers to desorption from metals were 22% off, mostly too high, which passes, but is no better than guessing one value for all (rev-vdW-DF2 was 30% off, mostly too low, and misses). Without Au and Ag r²SCAN+rVV10's error is 32%, which would miss. The 31 on bare oxides and graphite were 18% off, which passes (rev-vdW-DF2 was 29% off, and misses). The 20 prefactors of desorption were 1.5 decades off, mostly too high, which only just passes, but is no better than guessing one value for all. The 16 free-energy barriers to a first reaction on metals were 26% off, mostly too low, which misses (rev-vdW-DF2 was 26% off, mostly too low, and misses). The 14 free-energy barriers to a layer's decomposition on metals were 51% off, mostly too high, which misses, and is no better than guessing one value for all (rev-vdW-DF2 was 50% off, and misses). The worst was four times too high, in a perfect layer that left its fragments no free site, and 3 more layers gave no value. The 10 chances that a precursor reacts at a collision were 4.2 decades off, too high in 8, which misses, and is no better than guessing one value for all (rev-vdW-DF2 was 4.0 decades off, too high in 8, and misses). About half of those references are our estimates from the dose that saturates a face, whereas the calculation is for its best site. The 12 chances that H₂ or CH₄ reacts at a collision with a metal were 1.6 decades off, too high in 12, which passes (rev-vdW-DF2 was 1.0 decades off, too high in 10, and passes). The 43 full layers' densities were 27% off, which misses. On metals the outcome was right for 42 of 43 molecules that react on heating, and 18 of 27 that leave whole, which misses. Another 5 of its slowest cases hadn't ended. No rate was checked for a precursor of Mo, Ru or Hf, on a native oxide, or for any precursor on a layer. These are calculated steps on ideal slabs, and no forecast of whether or where a film grows, even where the methods agree. A rule that we built on such steps called 22 of 50 published cases of selective deposition rightly (44%), where always saying “no selectivity” gets 25."], "members": [{"member": "bare C54-TiSi₂(001)", "note": "C₄H₇O* → C₃H₇* + CO*. In C₄H₇O* → C₃H₇* + CO* nothing was followed to the gas. Its products lie where the path ended, which may be far above their lowest places. So the molecule may decompose nearly as fast as it crosses that top.", "r²SCAN+rVV10": 1.55, "rev-vdW-DF2": 1.47, "optB88-vdW": 1.45}, {"member": "bare Co(0001)", "note": "C₄H₇O* → C₃H₇* + CO*. Its cell is the wider one. In C₄H₇O* → C₃H₇* + CO* nothing was followed to the gas. Its products lie where the path ended, which may be far above their lowest places. So the molecule may decompose nearly as fast as it crosses that top.", "r²SCAN+rVV10": 1.16, "rev-vdW-DF2": 0.81, "optB88-vdW": 0.86}, {"member": "bare Pt(111)", "note": "C₄H₇O* → C₄H₆O + H*. In r²SCAN+rVV10 its products lie 1.18 eV above that top, which can matter more to its rate. Its cell is the wider one. The layer is crowded, in that its weakest molecule gains 0.7 eV less than a lone one in r²SCAN+rVV10. Any one molecule's loss can relieve that, so a fast loss may only thin the layer. In C₄H₇O* → C₃H₇* + CO* nothing was followed to the gas. Its products lie where the path ended, which may be far above their lowest places. So the molecule may decompose nearly as fast as it crosses that top.", "r²SCAN+rVV10": 1.03, "rev-vdW-DF2": 1.04, "optB88-vdW": 1.14}, {"member": "hydroxylated monoclinic ZrO₂(-111), with 4.5 bridging OH per nm²", "note": "C₄H₉O₂* + H* → C₄H₁₀O₂. In r²SCAN+rVV10 its products lie 1.61 eV above that top, which can matter more to its rate.", "r²SCAN+rVV10": 0.99, "rev-vdW-DF2": 0.85, "optB88-vdW": 0.89, "HSE06-D3(BJ)": 1.06, "ωB97M-V": 1.14}], "agreement": {"margin": 0.03, "all methods": {"on_each_member's_sign": {"agree": 4, "disagree": 0}, "on_each_pair's_order": {"agree": 4, "disagree": 2}}, "rev-vdW-DF2 against r²SCAN+rVV10": {"on_each_member's_sign": {"agree": 4, "disagree": 0}, "on_each_pair's_order": {"agree": 4, "disagree": 2}, "mean_difference": -0.14, "mean_absolute_difference_as_percent_of_the_mean_size": 12.3, "mean_absolute_difference_in_changes_between_members_as_percent_of_their_mean_size": 63.0}, "optB88-vdW against r²SCAN+rVV10": {"on_each_member's_sign": {"agree": 4, "disagree": 0}, "on_each_pair's_order": {"agree": 4, "disagree": 1, "too_close_to_tell": 1}, "mean_difference": -0.0975, "mean_absolute_difference_as_percent_of_the_mean_size": 12.9, "mean_absolute_difference_in_changes_between_members_as_percent_of_their_mean_size": 68.0}}}, {"quantity": "the fastest reaction's effective free-energy barrier G at 250 °C, in eV, such that its rate for a site is (kT/h) exp(−G/kT)", "methods_and_checks": ["Each member is the first loss from one small, full layer, of a molecule from its better-held half (or of the nearest pairs, for a disulfide). A molecule's going back as it came is left out of the losses by heat. Which sorts were searched depends on what lies near those molecules, such as a proton of the face's, so a difference between members may be their packings' doing. A lower path, or another reaction altogether, may exist. Plane-wave PAW DFT on slabs in the DFT code. Learned potentials proposed the structures, r²SCAN+rVV10 converged them, and any other method is a single point on those. Energies have no zero-point terms. The fastest of the searched reactions is taken for each member, by transition-state theory at 250 °C and 10 Pa, so its sort can change along the series. No rate can exceed the gas's collisions with a site. A star marks what is bound to the surface, and an amorphous face is one small patch, whose sites may not be typical. A product can fall back until its by-product leaves, or until a further step uses it up, which is assumed to take a second. An H atom that splits off an arriving molecule on a metal is assumed not to return. This method's transition states missed our check against measurements: r²SCAN+rVV10 put 18 of 19, mostly of small molecules on silicon and metals, lower against the gas than experiments do, and was off by 0.38 eV on average (76% of their mean size, or 3.7 decades in a rate at 250 °C), and rev-vdW-DF2 by 0.30 eV (59%). A second check judged r²SCAN+rVV10's mean errors by pass marks that we fixed beforehand. Its measurements are mostly of small molecules, and its desorptions mostly of weakly bound ones, near 200 K. The 55 free-energy barriers to desorption from metals were 22% off, mostly too high, which passes, but is no better than guessing one value for all (rev-vdW-DF2 was 30% off, mostly too low, and misses). Without Au and Ag r²SCAN+rVV10's error is 32%, which would miss. The 31 on bare oxides and graphite were 18% off, which passes (rev-vdW-DF2 was 29% off, and misses). The 20 prefactors of desorption were 1.5 decades off, mostly too high, which only just passes, but is no better than guessing one value for all. The 16 free-energy barriers to a first reaction on metals were 26% off, mostly too low, which misses (rev-vdW-DF2 was 26% off, mostly too low, and misses). The 14 free-energy barriers to a layer's decomposition on metals were 51% off, mostly too high, which misses, and is no better than guessing one value for all (rev-vdW-DF2 was 50% off, and misses). The worst was four times too high, in a perfect layer that left its fragments no free site, and 3 more layers gave no value. The 10 chances that a precursor reacts at a collision were 4.2 decades off, too high in 8, which misses, and is no better than guessing one value for all (rev-vdW-DF2 was 4.0 decades off, too high in 8, and misses). About half of those references are our estimates from the dose that saturates a face, whereas the calculation is for its best site. The 12 chances that H₂ or CH₄ reacts at a collision with a metal were 1.6 decades off, too high in 12, which passes (rev-vdW-DF2 was 1.0 decades off, too high in 10, and passes). The 43 full layers' densities were 27% off, which misses. On metals the outcome was right for 42 of 43 molecules that react on heating, and 18 of 27 that leave whole, which misses. Another 5 of its slowest cases hadn't ended. No rate was checked for a precursor of Mo, Ru or Hf, on a native oxide, or for any precursor on a layer. These are calculated steps on ideal slabs, and no forecast of whether or where a film grows, even where the methods agree. A rule that we built on such steps called 22 of 50 published cases of selective deposition rightly (44%), where always saying “no selectivity” gets 25."], "members": [{"member": "bare C54-TiSi₂(001)", "note": "C₄H₇O* → C₃H₇* + CO*. No value is given, since a reaction is crossed far faster than any lasts, so that the rate would rest on what happens next. In C₄H₇O* → C₃H₇* + CO* nothing was followed to the gas. Its products lie where the path ended, which may be far above their lowest places. So the molecule may decompose nearly as fast as it crosses that top."}, {"member": "bare Co(0001)", "note": "C₄H₇O* → C₃H₇* + CO*. No value is given, since a reaction is crossed far faster than any lasts, so that the rate would rest on what happens next. Its cell is the wider one. In C₄H₇O* → C₃H₇* + CO* nothing was followed to the gas. Its products lie where the path ended, which may be far above their lowest places. So the molecule may decompose nearly as fast as it crosses that top."}, {"member": "bare Pt(111)", "note": "C₄H₇O* → C₄H₆O + H*. In r²SCAN+rVV10 its products lie 1.18 eV above that top, which can matter more to its rate. In r²SCAN+rVV10 that rate is 10^-0.2 s⁻¹. Its cell is the wider one. The layer is crowded, in that its weakest molecule gains 0.7 eV less than a lone one in r²SCAN+rVV10. Any one molecule's loss can relieve that, so a fast loss may only thin the layer. In C₄H₇O* → C₃H₇* + CO* nothing was followed to the gas. Its products lie where the path ended, which may be far above their lowest places. So the molecule may decompose nearly as fast as it crosses that top.", "r²SCAN+rVV10": 1.37, "rev-vdW-DF2": 1.08, "optB88-vdW": 1.24}, {"member": "hydroxylated monoclinic ZrO₂(-111), with 4.5 bridging OH per nm²", "note": "C₄H₉O₂* + H* → C₄H₁₀O₂. In r²SCAN+rVV10 its products lie 1.61 eV above that top, which can matter more to its rate. In r²SCAN+rVV10 that rate is 10^-5.7 s⁻¹.", "r²SCAN+rVV10": 1.94, "rev-vdW-DF2": 1.57, "optB88-vdW": 1.85, "HSE06-D3(BJ)": 1.87, "ωB97M-V": 2.11}], "agreement": {"margin": 0.05, "all methods": {"on_each_member's_sign": {"agree": 2, "disagree": 0}, "on_each_pair's_order": {"agree": 1, "disagree": 0}}, "rev-vdW-DF2 against r²SCAN+rVV10": {"on_each_member's_sign": {"agree": 2, "disagree": 0}, "on_each_pair's_order": {"agree": 1, "disagree": 0}, "mean_difference": -0.33, "mean_absolute_difference_as_percent_of_the_mean_size": 19.9, "mean_absolute_difference_in_changes_between_members_as_percent_of_their_mean_size": 14.0}, "optB88-vdW against r²SCAN+rVV10": {"on_each_member's_sign": {"agree": 2, "disagree": 0}, "on_each_pair's_order": {"agree": 1, "disagree": 0}, "mean_difference": -0.11, "mean_absolute_difference_as_percent_of_the_mean_size": 6.6, "mean_absolute_difference_in_changes_between_members_as_percent_of_their_mean_size": 7.0}}}]}